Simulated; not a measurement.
{"formula": "K3Cu2MnCl9", "space_group": "P-3m1", "property": "magnetic ordering temperature, exchange couplings and magnons", "method": {"name": "r²SCAN linear response, with a classical Monte Carlo", "program": "The DFT code and UppASD 6.0.2"}, "notes": ["The spins are turned slightly, with all the electrons free to relax, and the energy is mapped on E = −Σ J e·e over pairs of unit vectors, so a positive J favours parallel spins.", "The response leaves out the U with which the crystal was relaxed.", "The Curie–Weiss temperature is much rougher than an ordering temperature, and can have the wrong sign where couplings compete.", "A coupling's neighbours are the number of such pairs that an atom of its first site has, on average.", "The remaining notes are on the crystal's structure and ground state.", "r²SCAN+U can choose the wrong magnetic order, or give one to a crystal that really has none."], "caution": "Some of these results are doubtful; see the notes after them.", "values": {"curie_temperature_K": 353, "mean_field_temperature_K": 452, "curie_weiss_temperature_K": 452, "model_keeps_the_order": true, "magnon_bandwidth_meV": 107, "spin_wave_stiffness_meV_Å2": 774, "exchange_stiffness_pJ_per_m": 2.7, "mean_spins_with_what_they_induce_μB": {"Mn": 3.0}, "chief_couplings": [{"pair": "Mn–Mn", "distance_Å": 6.89, "neighbours": 6, "J_meV": 13.8}, {"pair": "Mn–Mn", "distance_Å": 8.44, "neighbours": 2, "J_meV": 6.1}, {"pair": "Mn–Mn", "distance_Å": 10.89, "neighbours": 12, "J_meV": 2.2}]}, "structure": {"cell": {"a": 6.889, "c": 8.439}, "sites": [["K", "1a", 0, 0, 0], ["K", "2d", "1/3", "2/3", 0.3256], ["Cu", "2d", "1/3", "2/3", 0.8398], ["Mn", "1b", 0, 0, 0.5], ["Cl", "3e", 0.5, 0, 0], ["Cl", "6i", 0.1676, 0.8324, 0.6673]], "relaxed_in": "r²SCAN+U (U = 3 eV on Cu and 1.7 eV on Mn)", "starting_structure": "a calculated one from the Alexandria database"}, "ground_state": {"method": "r²SCAN+U", "program": "dft", "energy_above_hull_meV_per_atom": 43, "magnetic_order": "ferrimagnetic"}, "notes_on_the_results": {"notes": ["An oxide or a halide without a gap is often a false metal, whose couplings can be far from the real crystal's.", "In this calculation it is a metal. The moment on Cu (0.46 μB) counts as induced, and not as a spin. Induced moments are by Hirshfeld's partitioning.", "All of one atom's couplings add up to: Mn +117 meV. The model fades them out between 12 and 24 Å, and each sum is of the faded ones, though the chief couplings are given whole.", "In the model this order is stable against every small turn, so no spiral, canting or other order lies lower.", "The magnons are from linear spin-wave theory without anisotropy. The higher magnons would be broadened by the electrons' spin flips.", "The response is on a k-mesh of 288 points, with a smearing of 0.1 eV.", "A metal's distant couplings converge slowly. In our test on 142 metals of up to 16 atoms, by the force theorem, a k-mesh 1.5 times as fine, with the couplings faded out by 36 Å, changed the mean-field temperature by a median 1%. It changed those stiffnesses and magnon speeds that we would give as values by a median 3%, and one in ten by over 14%, and it reversed the order's stability against small turns in 9 of the metals.", "The remaining notes are on the crystal's structure and ground state.", "The ground state's Fermi level lies about 1.0 eV below a gap of about 2.4 eV, with 2 holes between them for every 15 atoms.", "The crystal comes out as a metal with its U, which suits insulators: a U favours moments, and an order of charges or orbitals that would open a gap can be missed."]}, "run_times": {"this_property": ["r²SCAN single point (15 atoms, 4×4×4 k-mesh, spin-polarised, light settings): 39 s on 4 vCPUs (Intel Xeon).", "r²SCAN single point with exchange couplings (15 atoms, 288 k-points, spin-polarised): 8.9 min on 8 vCPUs (Intel Xeon).", "UppASD, classical Heisenberg Monte Carlo temperature scan with the model's ground state and spin waves (1 spin and 77 couplings per cell, supercells of some thousands of spins): 2.0 min on 2 vCPUs (AMD EPYC).", "Together these used 78 vCPU-minutes."]}}